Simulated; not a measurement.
{"formula": "GeSe", "space_group": "R-3m", "property": "Seebeck coefficient against doping and temperature", "of": {"carriers": "electrons"}, "method": {"name": "Boltzmann equation at a constant relaxation time, on HSE06's bands with spin–orbit coupling, as our own script fitted them to its levels and r²SCAN's", "program": "The DFT code and BoltzTraP2 26.3.1", "known_error": "In our tests on five undoped semimetals at 300 K, it had the wrong sign in two, and missed the measured coefficients by 8 to 79 μV/K, while it gave another, Fe₂VAl, a false gap of about 1 eV. In later tests with the DFT code on ScAs and WSi₂, whose bands overlap by over 1 eV, it had the right signs, and missed their small coefficients by up to 7 μV/K. In our tests on 16 doped crystals with gaps under 1 eV in r²SCAN, it missed 66 measured coefficients by 20 μV/K in the median, and nine in ten by under 70."}, "notes": ["BoltzTraP2 interpolated the bands from 428 k-points that symmetry leaves distinct, and misses further points near the edges by about 1 meV.", "Each mass is that of one parabolic band with as many electrons and the same conductivity or Seebeck coefficient. Those are of the electrons alone, and count the undoped crystal's own among them.", "The values without an axis are for grains of all orientations side by side.", "While one sign of carrier conducts, the coefficient depends on how the relaxation time changes with energy, and not on its length. The second set of values has scattering in proportion to the density of states, which in doped crystals missed measurements by more, nearly always falling short, and sometimes had the wrong sign.", "Doping only moves the Fermi level in the static crystal's bands, which is crude at 10²¹ per cm³. Phonon drag and polarons are left out, and whether the crystal can be so doped or so heated isn't calculated."], "caution": "Some of these results are doubtful; see the notes after them.", "values": {"net_doping_per_cm3": [1e+18, 1e+19, 1e+20, 1e+21], "seebeck_coefficient_microvolt_per_K": {"300 K": [-443, -301, -121, -34], "600 K": [-139, -257, -194, -68], "900 K": [-97, -142, -226, -103]}, "seebeck_coefficient_with_scattering_by_density_of_states_microvolt_per_K": {"300 K": [-370, -265, -92, -10], "600 K": [15, -137, -147, -19], "900 K": [44, 6, -144, -34]}, "seebeck_coefficient_by_axis_microvolt_per_K": {"a": {"300 K": [-459, -302, -123, -35], "600 K": [-176, -277, -196, -70], "900 K": [-119, -163, -231, -104]}, "c": {"300 K": [-388, -294, -115, -26], "600 K": [-35, -188, -182, -60], "900 K": [-27, -72, -202, -101]}}, "conductivity_over_relaxation_time_1e18_per_ohm_m_s": {"300 K": [0.12, 1.0, 9.9, 80], "600 K": [1.0, 1.5, 9.5, 78], "900 K": [3.5, 3.7, 9.5, 74]}, "conductivity_over_relaxation_time_by_axis_1e18_per_ohm_m_s": {"a": {"300 K": [0.13, 1.2, 12, 100], "600 K": [1.1, 1.7, 11, 97], "900 K": [4.0, 4.2, 12, 93]}, "c": {"300 K": [0.079, 0.66, 6.2, 40], "600 K": [0.81, 0.99, 5.6, 39], "900 K": [2.5, 2.5, 5.5, 37]}}, "undoped_seebeck_coefficient_microvolt_per_K": {"300 K": -190, "600 K": -117, "900 K": -92}, "undoped_seebeck_coefficient_with_scattering_by_density_of_states_microvolt_per_K": {"300 K": -5, "600 K": 35, "900 K": 49}, "undoped_seebeck_coefficient_by_axis_microvolt_per_K": {"a": {"300 K": -282, "600 K": -155, "900 K": -114}, "c": {"300 K": 17, "600 K": -12, "900 K": -22}}, "undoped_conductivity_over_relaxation_time_1e18_per_ohm_m_s": {"300 K": 0.049, "600 K": 1.0, "900 K": 3.4}, "undoped_conductivity_over_relaxation_time_by_axis_1e18_per_ohm_m_s": {"a": {"300 K": 0.051, "600 K": 1.1, "900 K": 3.9}, "c": {"300 K": 0.045, "600 K": 0.82, "900 K": 2.5}}, "undoped_carriers_of_each_sign_per_cm3": {"300 K": 3.1e+17, "600 K": 6.4e+18, "900 K": 2.2e+19}, "fermi_level_above_the_conduction_band_bottom_eV": {"300 K": [-0.09, -0.03, 0.06, 0.32], "600 K": [-0.13, -0.09, 0.03, 0.3], "900 K": [-0.14, -0.13, -0.01, 0.28]}, "conductivity_mass_in_electron_masses": {"300 K": [0.28, 0.28, 0.28, 0.35], "600 K": [0.29, 0.29, 0.3, 0.36], "900 K": [0.31, 0.31, 0.32, 0.38]}, "seebeck_mass_in_electron_masses": {"300 K": [1.0, 1.0, 0.98, 1.1], "600 K": [1.0, 1.0, 0.99, 1.2], "900 K": [1.0, 1.0, 1.0, 1.2]}, "highest_power_factor_over_relaxation_time_1e10_W_per_m_K2_s": {"300 K": 15, "600 K": 39, "900 K": 79}, "doping_at_that_power_factor_per_cm3": {"300 K": 7e+19, "600 K": 2e+20, "900 K": 1e+21}, "seebeck_coefficient_at_that_power_factor_microvolt_per_K": {"300 K": -148, "600 K": -133, "900 K": -103}, "gap_of_these_bands_eV": 0.23}, "structure": {"cell": {"a": 3.757, "c": 23.292}, "sites": [["Ge", "6c", 0, 0, 0.1252], ["Se", "6c", 0, 0, 0.4012]], "relaxed_in": "r²SCAN+rVV10", "starting_structure": "a calculated one from the Alexandria database"}, "ground_state": {"method": "r²SCAN+rVV10", "program": "dft", "energy_above_hull_meV_per_atom": 0, "magnetic_order": "none"}, "notes_on_the_results": {"notes": ["The bands are r²SCAN's, corrected by a fit to HSE06's own levels at 58 k-points. Near the edges the fit misses a point that is left out of it by about 2 meV, on average.", "The bands have a gap of 0.23 eV, against a gap of 0.12 eV in r²SCAN with spin–orbit coupling.", "Within 0.3 eV of their bottom, the conduction bands have minima at the zone-boundary point k = (0, 0.5, 1) (3 valleys) and at Γ (one valley, 0.16 eV higher). Here k is in the reciprocal axes of the conventional cell. Valleys with a barrier of under 15 meV between them count as one.", "The undoped crystal's own electrons and holes change the coefficient by 10 μV/K or more up to 10¹⁸ per cm³ at 300 K, up to 10¹⁹ at 600 K and up to 10²⁰ at 900 K, and the second set's often at heavier doping and lower temperature too. Those values hang on the gap, and on giving electrons and holes the same relaxation time.", "The undoped values hang on the gap, and the coefficient above all on the assumption that electrons and holes have the same relaxation time. At 600 and 900 K the two sets disagree even in its sign, so the bands alone don't settle it.", "The highest power factor is sought among the dopings of 10¹⁷ to 10²¹ per cm³ that give the coefficient the carriers' own sign, and leave the Fermi level within 0.5 eV of the gap. At 900 K it is still rising at one of those limits.", "The remaining notes are on the crystal's structure and ground state.", "In r²SCAN+rVV10, a gap as narrow as this crystal's is often half the real one, or less."]}, "run_times": {"this_property": ["r²SCAN single point, 2 runs (4 atoms): 4 s (100 k-points) and 5 s (400 k-points) on 4 vCPUs (AMD EPYC).", "r²SCAN single point with band energies, 3 runs (4 atoms, 256 k-points): from 5 s (bands at 8 k-points) to 8 s (bands at 154 k-points) on 4 vCPUs (AMD EPYC), summing to 19 s.", "r²SCAN+SOC single point with band energies, 4 runs (4 atoms, 242 k-points): from 11 s (bands at 10 k-points) to 15 s (bands at 61 k-points) on 4 vCPUs (AMD EPYC), summing to 52 s.", "r²SCAN+SOC single point with band energies, 2 runs (4 atoms, 242 k-points): 13 s (bands at 154 k-points) and 14 s (bands at 199 k-points) on 16 vCPUs (AMD EPYC).", "Gaussian-process model of a hybrid's correction to the bands, 3 runs: 1 s each on 4 vCPUs (AMD EPYC), summing to 3 s.", "HSE06+SOC single point with band energies, 2 runs (4 atoms, 64 k-points, light settings): 30 s (bands at 20 k-points) and 57 s (bands at 28 k-points) on 16 vCPUs (AMD EPYC).", "BoltzTraP2, band interpolation and Boltzmann transport (4 atoms, 3 bands, 428 irreducible k-points): 14 s on 4 vCPUs (AMD EPYC).", "BoltzTraP2, band interpolation and search for valleys (4 atoms, 3 bands, 428 irreducible k-points): 13 s on 4 vCPUs (AMD EPYC).", "Together these used 38 vCPU-minutes."]}}